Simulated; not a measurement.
{"formula": "Ag6Au5", "space_group": "C2/m", "property": "optical response and colour of a metal", "method": {"name": "r²SCAN", "program": "dft", "known_error": "In our tests on 21 metals, its reflectance near 633 nm missed the measured one by 4 percentage points in the median, but by 19 to 28 in copper, TiN and AuAl₂, and in an earlier test by 38 in VN."}, "notes": ["The spectrum is that of independent particles, without local fields or spin–orbit coupling. The free electrons' damping isn't calculated, but taken as 0.1 eV. The transitions between bands are smeared by 0.1 eV, and their lifetimes, which would smooth peaks and dips, are left out.", "A reflectance is a flat surface's at normal incidence, and the colour is that of its mirror reflection in daylight. They and ε are means over polarisations. The film is free-standing and has that mean ε, and the sunlight is AM1.5G. The sphere is far smaller than the wavelength, and a value for a range is a mean over photon energy.", "r²SCAN puts the filled d bands of Ag and Au too high, so any transitions from them begin too low, in a true metal by some tenths of an eV.", "The lowest plasmon is taken as the first energy at which ε₁ rises through zero with an ε₂ under 2, or under 5 if that zero is sharp."], "values": {"unscreened_plasma_energy_of_free_electrons_eV": 6.9, "least_unscreened_plasma_energy_over_polarisations_eV": 5.6, "polarisation_of_plasmon_and_onset": "in the direction in which the crystal conducts best", "lowest_plasmon_eV": null, "interband_onset_eV": null, "reflectance_percent": {"450 nm": 49, "550 nm": 75, "633 nm": 84, "650 nm": 85}, "permittivity_at_633_nm": {"ε1": -14, "ε2": 6.0}, "interband_ε2": {"0.5 eV": 88, "0.75 eV": 32, "1 eV": 15, "1.25 eV": 13, "1.5 eV": 11, "2 eV": 5.1, "3 eV": 6.2, "5 eV": 4.0}, "plasmonic_quality_−ε1/ε2_at_633_nm": 2.3, "colour_CIELAB": {"L*": 89, "a*": 0, "b*": 21, "C*": 21}, "sunlight_absorbed_by_an_opaque_piece_percent": 22, "daylight_through_a_10_nm_film_percent": 49, "width_of_hyperbolic_range_eV": 0.0, "absorption_of_a_small_sphere_in_water_um2_per_um3": {"400 to 700 nm": 34, "700 to 1350 nm": 2.2}, "mean_interband_ε2_from_800_to_2500_nm": 25}, "structure": {"cell": {"a": 8.295, "b": 10.847, "c": 4.809, "beta": 113.34}, "sites": [["Ag", "4i", 0.3153, 0, 0.8641], ["Ag", "8j", 0.1863, 0.3603, 0.6355], ["Au", "2a", 0, 0, 0], ["Au", "4g", 0, 0.2736, 0], ["Au", "4h", 0, 0.1339, 0.5]], "relaxed_in": "r²SCAN", "starting_structure": "a calculated one from the Alexandria database"}, "ground_state": {"method": "r²SCAN", "program": "dft", "energy_above_hull_meV_per_atom": 58, "magnetic_order": "none"}, "notes_on_the_results": {"notes": ["The free electrons' plasma energy is 6.90 eV (7.8 along c, 7.1 along b and 5.6 perpendicular to the bc plane). The plasmon is given for light polarised in the direction in which the crystal conducts best. That polarisation's ε₁ first rises through zero at 5.76 eV, but with an ε₂ of 3.3 that is too damped to count as a plasmon. With such a loss a zero counts only if its width is under a fifth of its energy, and this one's width is more than that energy. That polarisation has no plasmon up to 23 eV.", "Up to 8 eV, the mean ε₂ of the transitions between bands has a local peak of 6.2 at 3.1 eV. For light polarised in the direction in which the crystal conducts best, the ε₂ of the transitions between bands is already over 1 at 0.3 eV, the lowest energy that is looked at, so no onset is given.", "At 633 nm, by axis, ε is −15 + 3.1i at 12° from c, −15 + 3.4i along b and −12 + 11i at 35° from a. Depending on the polarisation, the reflectance runs from 71 to 91%, a contrast of 21 points by the unrounded values.", "The absorption of a small sphere of it in water has no strong, clear peak between 0.5 and 5 eV, but rises to 88 μm² per μm³ by 5 eV. The sphere's plasmon needs ε₁ near −3.5 and a small ε₂.", "From 5.72 eV to 6.18 eV, ε₁ is negative for one polarisation and positive for another. But to count as hyperbolic it has to be larger in size than ε₂ in both, and no such range is 0.05 eV wide. Within that stretch it comes nearest at 5.90 eV, where ε is −0.21 + 3.3i at 38° from a and 0.19 + 3.1i along b."]}, "run_times": {"this_property": ["r²SCAN single point with independent-particle optics (11 atoms, 324 k-points, 166 bands, k·p interpolation between the k-points): 88 s on 16 vCPUs (Intel Xeon)."]}}